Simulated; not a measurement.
{"formula": "Ge5Si11", "space_group": "Cm", "property": "band gap", "method": {"name": "HSE06, without phonons or spin–orbit coupling, but for the values that name the coupling", "program": "dft", "known_error": "In our tests on 150 semiconductors to which it gave 1 to 4 eV, HSE06 missed the measured gap by 0.3 eV on average, and was up to about 1 eV too narrow in ionic ones."}, "notes": ["HSE06's band edges were sought on its k-mesh, at points where the ground state's bands lie at or near their edges, and where its own levels pointed to a narrower gap. So a place that symmetry doesn't fix is usually taken from those bands, and is only rough.", "Coordinates of k are in the reciprocal axes of the conventional cell."], "structure": {"cell": {"a": 27.809, "b": 3.895, "c": 13.492, "beta": 113.83}, "sites": [["Ge", "2a", 0, 0, 0], ["Ge", "2a", 0.028, 0, 0.3565], ["Ge", "2a", 0.1241, 0, 0.4375], ["Ge", "2a", 0.4036, 0, 0.1725], ["Ge", "2a", 0.528, 0, 0.6073], ["Ge", "2a", 0.6534, 0, 0.0443], ["Ge", "2a", 0.7478, 0, 0.6263], ["Ge", "2a", 0.7795, 0, 0.4808], ["Ge", "2a", 0.8702, 0, 0.0582], ["Ge", "2a", 0.9038, 0, 0.9169], ["Si", "2a", 0.0295, 0, 0.8557], ["Si", "2a", 0.1222, 0, 0.9321], ["Si", "2a", 0.1537, 0, 0.7935], ["Si", "2a", 0.1549, 0, 0.2944], ["Si", "2a", 0.2475, 0, 0.3697], ["Si", "2a", 0.2467, 0, 0.8731], ["Si", "2a", 0.279, 0, 0.2312], ["Si", "2a", 0.2797, 0, 0.7366], ["Si", "2a", 0.372, 0, 0.3137], ["Si", "2a", 0.3721, 0, 0.8071], ["Si", "2a", 0.4039, 0, 0.6694], ["Si", "2a", 0.497, 0, 0.7498], ["Si", "2a", 0.4976, 0, 0.2463], ["Si", "2a", 0.5304, 0, 0.1109], ["Si", "2a", 0.623, 0, 0.1881], ["Si", "2a", 0.6228, 0, 0.6863], ["Si", "2a", 0.6539, 0, 0.5482], ["Si", "2a", 0.7482, 0, 0.1236], ["Si", "2a", 0.7762, 0, 0.9805], ["Si", "2a", 0.8741, 0, 0.5619], ["Si", "2a", 0.9033, 0, 0.4206], ["Si", "2a", 0.9959, 0, 0.4966]], "relaxed_in": "r²SCAN", "starting_structure": "a calculated one from the Open Quantum Materials Database"}, "values": {"band_gap_eV": 1.05, "gap_type": "indirect", "valence_top_at": "Γ", "conduction_bottom_at": "near k = (1.11, 0.42, −0.17)", "least_direct_gap_eV": 1.12, "least_direct_gap_at": "near k = (0.75, 0, −0.25)", "band_gap_with_spin_orbit_eV": 1.02}, "ground_state": {"method": "r²SCAN", "program": "dft", "energy_above_hull_meV_per_atom": 7, "band_gap_eV": 0.71, "magnetic_order": "none"}, "notes_on_the_results": {"notes": ["The gap with spin–orbit coupling is HSE06's, less the 0.03 eV that the coupling takes from the gap in r²SCAN on this structure."]}, "run_times": {"this_property": ["HSE06 single point with band energies (32 atoms, 20 k-points, bands at 5 k-points): 72 s on 32 vCPUs (AMD EPYC).", "r²SCAN+SOC single point with band energies (32 atoms, 40 k-points, with a search for the band edges over many further k-points): 3.0 min on 16 vCPUs (AMD EPYC).", "Together these used 87 vCPU-minutes.", "Of these, the runs added for a study of the band edges with spin–orbit coupling (methods run: r²SCAN+SOC) used 49 vCPU-minutes.", "A calculation may also rest on runs that weren't added for it."]}}